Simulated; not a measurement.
{"formula": "ZnSnAsP", "space_group": "I2_12_12_1", "property": "point defect", "of": {"defect": "As vacancy"}, "method": {"name": "DD-RSH-CAM supercell at one k-point, with the atoms held where r²SCAN left them after a search in PBEsol, and corrected for its size", "program": "VASP 6.6.1, with our DFT code for the band gap and the permittivities, and pydefect 0.10.1 for the correction", "known_error": "Seven anion vacancies' levels were 0.2 eV from measured ones on average."}, "notes": ["Charges from +3 to −1 were calculated, in a supercell of 48 atoms whose images lie 10.8 Å apart. There, at one mean-value k-point, away from Γ, VASP relaxed twelve defect structures with PBEsol, and then, with r²SCAN, the best at each charge that the defect held. A relaxation stops, often at its first step in the second functional, once it is predicted to gain under 4 meV more in the first or 8 meV in the second, and that gain is counted. One that runs out of steps may have up to 50 meV left. The size correction (after Kumagai and Oba) uses a static permittivity of 14.1 to 14.3 by axis."], "structure": {"cell": {"a": 5.737, "b": 5.766, "c": 11.557}, "sites": [["Zn", "4c", 0, 0.25, 0.1164], ["Sn", "4c", 0, 0.25, 0.6236], ["As", "4a", 0.779, 0, 0.25], ["P", "4b", 0.25, 0.0169, 0]], "relaxed_in": "r²SCAN", "starting_structure": "a calculated one, made by putting other elements into a structure from the Materials Project or the Crystallography Open Database and relaxing it with the learned potential PET-OMat"}, "values": {"host_band_gap_eV": 1.22, "stable_charges": [1, 0, -1], "transition_levels": [{"charges": "+1/0", "above_valence_band_eV": 0.46, "below_conduction_band_eV": 0.75}, {"charges": "0/-1", "above_valence_band_eV": 0.71, "below_conduction_band_eV": 0.51}]}, "ground_state": {"method": "r²SCAN", "program": "our DFT code", "energy_above_hull_meV_per_atom": 5, "magnetic_order": "none"}, "notes_on_the_results": {"notes": ["VASP then ran DD-RSH-CAM on three of the defect's structures and on the perfect cell, with the atoms held. Those are the states that were stable in r²SCAN or might become so, and the hybrid hasn't tested any other charge. The valence-band top is the perfect cell's highest level, moved by r²SCAN's step from its k-point to the true top, and the gap of 1.2 eV is DD-RSH-CAM's by our DFT code. These values leave out spin–orbit coupling, which narrows the ground state's gap by 0.06 eV. DD-RSH-CAM's share of exact exchange falls from 100% at short range to 8% at long range, which is the inverse of the crystal's electronic permittivity, and is half way between at 0.4 Å.", "As the Fermi level rises through the gap, the defect's charge goes from +1 to 0, then −1. (+1/0) lies 0.46 eV above the valence-band top and 0.75 eV below the conduction-band bottom. (0/−1) lies 0.71 eV above the valence-band top and 0.51 eV below the conduction-band bottom.", "Counting from the valence-band top, the study from r²SCAN's energies, in HSE06's gap of 1.1 eV, has (0/−1) at 0.69 eV. That puts (0/−1) 0.45 eV below HSE06's conduction-band bottom.", "At a charge of +1, its 2 nearest Zn (at first 2.46 Å away) move about 0.3 Å outwards, and its 2 nearest Sn (at first 2.60 Å away) move about 0.3 Å inwards. At a charge of 0, with one unpaired electron and 62% of the atoms' spin on two Sn and two P, its 2 nearest Zn (at first 2.46 Å away) move about 0.3 Å outwards, and its 2 nearest Sn (at first 2.60 Å away) move about 0.4 Å inwards. At a charge of −1, its 2 nearest Zn (at first 2.46 Å away) move about 0.2 Å outwards, and its 2 nearest Sn (at first 2.60 Å away) move about 0.45 Å inwards.", "The remaining notes are on the crystal's structure and ground state.", "At its size, the gap in r²SCAN is typically 20 to 40% too narrow, by our tests, and can be under half the real one."]}, "run_times": {"this_property": ["Our DFT code, r²SCAN DFPT permittivity and Born charges with their ground state (8 atoms, 200 k-points, further k-points of its own for the field's response): 98 s on 16 vCPUs (AMD EPYC).", "Our DFT code, RPA@r²SCAN dielectric matrix at one q-point with its ground state (8 atoms, 4 k-points, 797 empty bands, 150 eV screening cutoff): 15 s on 16 vCPUs (AMD EPYC).", "Our DFT code, DD-RSH-CAM single point (8 atoms, 75 k-points): 64 s on 16 vCPUs (AMD EPYC).", "Our DFT code, DD-RSH-CAM's screened stand-in single point with band energies (8 atoms, 75 k-points, bands at 1 k-point): 81 s on 16 vCPUs (AMD EPYC).", "Our DFT code, r²SCAN single point (8 atoms, 48 k-points): 7 s on 4 vCPUs (AMD EPYC).", "Our DFT code, HSE06 single point with band energies (8 atoms, 75 k-points, bands at 1 k-point): 56 s on 16 vCPUs (AMD EPYC).", "Our DFT code, r²SCAN single point with band energies (8 atoms, 5×5×5 k-mesh, bands at 4 k-points): 12 s on 4 vCPUs (AMD EPYC).", "Our DFT code, r²SCAN DFPT Γ-point phonons, permittivity and Born charges with their ground state (8 atoms, 200 k-points, further k-points of its own for the field's response): 6.9 min on 16 vCPUs (AMD EPYC).", "pydefect, finite-size charge corrections, 13 runs: 2 to 4 s each on 4 vCPUs, summing to 32 s.", "Its runs, timed or not, include those on the perfect crystal, and the semilocal search for the defect's structures."]}}